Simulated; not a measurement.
{"material": "amorphous Ho₀.₆Al₀.₄O₁.₅ on GaN", "family": "amorphous insulators on GaN and silicon carbide", "design": {"channel": "GaN", "host": "Ho", "guest": "Al", "share": 0.4, "nitrogen": 0}, "what": "one periodic stack of amorphous Ho₀.₆Al₀.₄O₁.₅ and GaN(0001), with two interfaces", "formula": "Al18Ga120Ho26H18N120O75", "method": "Quenched from the melt with the learned potential PET-MAD, and partly relaxed in r²SCAN (our DFT code) with the channel's inner planes held. The barriers use this stack's line-up, HSE06 edges for the channel, and dielectric-dependent PBE0 edges for the vibrating glass. The channel is two mirrored halves, whose backs are capped with hydrogen and face each other across a gap.", "check_against_measurements": {"summary": "Barriers for holes were compared with 18 photoemission values from three groups, mostly of simple oxides on GaN. A change of insulator within one group's values was 0.63 eV off, against 1.03 eV for predicting no change, but among the metal oxides alone it was hardly better than predicting no change. Barriers for electrons failed the same check (1.6 eV off, no better than no change), and oxynitrides, the interface's own dipole and the other properties are unchecked.", "properties": {"barrier for holes": {"bar": "missed, with an error in a change of 0.63 eV, where 0.5 was allowed and predicting no change gives 1.03", "least_change_taken_as_resolved": "0.65 eV"}}, "failed": {"barrier for electrons": "an error in a change of 1.63 eV, against a bar of 0.50 and 1.60 for predicting no change"}}, "known_limit": "Against 12 measured cases on GaN and SiC, ten of this method's conduction edges were within about 0.8 eV, as often high as low. MgO's was about 3 eV too low, and that of an oxide of Al and Ti 1.5 eV too high. So a change in the barrier for electrons between insulators was no better than predicting none. Where our DFT code holds a lanthanide's 4f shell in the core, it uses pslibrary's PAW files with an added f projector. That projector was set by agreement with VASP, so a repeat in VASP isn't wholly independent.", "caveats": ["The learned potential treated Ho as Y. DFT has Ho with its 4f shell in the core, so the edges leave out any 4f levels.", "By our own rule, a cell is partly crystallised if its cations' strongest Bragg peak is over half a perfect crystal's. Glassy ones have 0.15 to 0.4 of it, and some lie between.", "The hybrid's gaps of these glasses can miss those of real films by about 2 eV either way. Silica's is 9.9 eV against a measured 8.9 (Afanas'ev and Stesmans, 2000), and MgO's barriers on GaN are 2.3 eV for holes and 0.1 for electrons, against a measured 1.2 and 2.8 (Supardan and colleagues, 2019)."], "quench_ps": 13.8, "partly_crystallised": false, "strongest_bragg_peak_of_the_cations": 0.283, "barriers_ev": {"electrons": 1.717, "holes": 1.272}, "r2scan_gap_at_one_k_point_ev": 2.388, "largest_force_left_ev_angstrom": 0.112, "structure_from_learned_potential": {"lattice_angstrom": [[9.567, 5.524, 0.0], [-9.567, 5.524, 0.0], [0.0, 0.0, 46.378]], "sites_fractional": [["Ga", 0.0054, 0.5035, 0.6049], ["Ga", 0.1666, 0.8354, 0.5966], ["Ga", 0.0027, 0.0023, 0.6057], ["Ga", 0.1744, 0.3295, 0.6049], ["Ga", 0.3376, 0.667, 0.6029], ["Ga", 0.3412, 0.1726, 0.6077], ["Ga", 0.5004, 0.5043, 0.6058], ["Ga", 0.6695, 0.8373, 0.604], ["Ga", 0.5004, 0.9998, 0.6067], ["Ga", 0.6687, 0.3391, 0.6085], ["Ga", 0.8323, 0.6639, 0.6062], ["Ga", 0.8345, 0.1663, 0.604], ["N", 0.1706, 0.6699, 0.5902], ["N", 0.3357, 0.0035, 0.592], ["N", 0.1724, 0.1623, 0.5911], ["N", 0.3334, 0.4988, 0.5901], ["N", 0.5031, 0.8382, 0.5905], ["N", 0.5022, 0.337, 0.5923], ["N", 0.6693, 0.6688, 0.5912], ["N", 0.8372, 0.0006, 0.5904], ["N", 0.6653, 0.1696, 0.5926], ["N", 0.8368, 0.5005, 0.5917], ["N", 0.998, 0.8321, 0.5909], ["N", 0.006, 0.3354, 0.5918], ["Ga", 0.1668, 0.6649, 0.5477], ["Ga", 0.3363, 0.0033, 0.5486], ["Ga", 0.1678, 0.1659, 0.5493], ["Ga", 0.3335, 0.499, 0.5487], ["Ga", 0.501, 0.8348, 0.5488], ["Ga", 0.5007, 0.3341, 0.55], ["Ga", 0.6667, 0.6666, 0.5493], ["Ga", 0.8338, 1.0, 0.5488], ["Ga", 0.6666, 0.1679, 0.55], ["Ga", 0.833, 0.4995, 0.5497], ["Ga", 0.997, 0.833, 0.5483], ["Ga", 0.0012, 0.3334, 0.5494], ["N", 0.0, 0.5, 0.5352], ["N", 0.1667, 0.8333, 0.5352], ["N", 0.0, 0.0, 0.5352], ["N", 0.1667, 0.3333, 0.5352], ["N", 0.3333, 0.6667, 0.5352], ["N", 0.3333, 0.1667, 0.5352], ["N", 0.5, 0.5, 0.5352], ["N", 0.6667, 0.8333, 0.5352], ["N", 0.5, 0.0, 0.5352], ["N", 0.6667, 0.3333, 0.5352], ["N", 0.8333, 0.6667, 0.5352], ["N", 0.8333, 0.1667, 0.5352], ["Ga", 0.0, 0.5, 0.493], ["Ga", 0.1667, 0.8333, 0.493], ["Ga", 0.0, 0.0, 0.493], ["Ga", 0.1667, 0.3333, 0.493], ["Ga", 0.3333, 0.6667, 0.493], ["Ga", 0.3333, 0.1667, 0.493], ["Ga", 0.5, 0.5, 0.493], ["Ga", 0.6667, 0.8333, 0.493], ["Ga", 0.5, 0.0, 0.493], ["Ga", 0.6667, 0.3333, 0.493], ["Ga", 0.8333, 0.6667, 0.493], ["Ga", 0.8333, 0.1667, 0.493], ["N", 0.1667, 0.6667, 0.4792], ["N", 0.3333, 1.0, 0.4792], ["N", 0.1667, 0.1667, 0.4792], ["N", 0.3333, 0.5, 0.4792], ["N", 0.5, 0.8333, 0.4792], ["N", 0.5, 0.3333, 0.4792], ["N", 0.6667, 0.6667, 0.4792], ["N", 0.8333, 1.0, 0.4792], ["N", 0.6667, 0.1667, 0.4792], ["N", 0.8333, 0.5, 0.4792], ["N", 0.0, 0.8333, 0.4792], ["N", 1.0, 0.3333, 0.4792], ["Ga", 0.1667, 0.6667, 0.437], ["Ga", 0.3333, 1.0, 0.437], ["Ga", 0.1667, 0.1667, 0.437], ["Ga", 0.3333, 0.5, 0.437], ["Ga", 0.5, 0.8333, 0.437], ["Ga", 0.5, 0.3333, 0.437], ["Ga", 0.6667, 0.6667, 0.437], ["Ga", 0.8333, 1.0, 0.437], ["Ga", 0.6667, 0.1667, 0.437], ["Ga", 0.8333, 0.5, 0.437], ["Ga", 0.0, 0.8333, 0.437], ["Ga", 1.0, 0.3333, 0.437], ["N", 0.0, 0.5, 0.4232], ["N", 0.1667, 0.8333, 0.4232], ["N", 0.0, 0.0, 0.4232], ["N", 0.1667, 0.3333, 0.4232], ["N", 0.3333, 0.6667, 0.4232], ["N", 0.3333, 0.1667, 0.4232], ["N", 0.5, 0.5, 0.4232], ["N", 0.6667, 0.8333, 0.4232], ["N", 0.5, 0.0, 0.4232], ["N", 0.6667, 0.3333, 0.4232], ["N", 0.8333, 0.6667, 0.4232], ["N", 0.8333, 0.1667, 0.4232], ["Ga", 0.0, 0.5, 0.381], ["Ga", 0.1667, 0.8333, 0.381], ["Ga", 0.0, 0.0, 0.381], ["Ga", 0.1667, 0.3333, 0.381], ["Ga", 0.3333, 0.6667, 0.381], ["Ga", 0.3333, 0.1667, 0.381], ["Ga", 0.5, 0.5, 0.381], ["Ga", 0.6667, 0.8333, 0.381], ["Ga", 0.5, 0.0, 0.381], ["Ga", 0.6667, 0.3333, 0.381], ["Ga", 0.8333, 0.6667, 0.381], ["Ga", 0.8333, 0.1667, 0.381], ["N", 0.1667, 0.6667, 0.3672], ["N", 0.3333, 1.0, 0.3672], ["N", 0.1667, 0.1667, 0.3672], ["N", 0.3333, 0.5, 0.3672], ["N", 0.5, 0.8333, 0.3672], ["N", 0.5, 0.3333, 0.3672], ["N", 0.6667, 0.6667, 0.3672], ["N", 0.8333, 1.0, 0.3672], ["N", 0.6667, 0.1667, 0.3672], ["N", 0.8333, 0.5, 0.3672], ["N", 0.0, 0.8333, 0.3672], ["N", 1.0, 0.3333, 0.3672], ["H", 0.3333, 1.0, 0.3452], ["H", 0.1667, 0.1667, 0.3452], ["H", 0.3333, 0.5, 0.3452], ["H", 0.5, 0.8333, 0.3452], ["H", 0.6667, 0.6667, 0.3452], ["H", 0.6667, 0.1667, 0.3452], ["H", 0.8333, 0.5, 0.3452], ["H", 0.0, 0.8333, 0.3452], ["H", 1.0, 0.3333, 0.3452], ["Ga", 0.0036, 0.5033, 0.0001], ["Ga", 0.163, 0.8331, 0.9972], ["Ga", 0.999, 0.0019, 0.0035], ["Ga", 0.1693, 0.3344, 0.0015], ["Ga", 0.3338, 0.6757, 0.9977], ["Ga", 0.3317, 0.1678, 0.9991], ["Ga", 0.4983, 0.4972, 0.9982], ["Ga", 0.6672, 0.8364, 0.9996], ["Ga", 0.5025, 0.0024, 0.9991], ["Ga", 0.6652, 0.3303, 0.9979], ["Ga", 0.8305, 0.6664, 0.0081], ["Ga", 0.8352, 0.1693, 0.0017], ["N", 0.1666, 0.6707, 0.0133], ["N", 0.3306, 0.9993, 0.0121], ["N", 0.1684, 0.1687, 0.0153], ["N", 0.3351, 0.5057, 0.0124], ["N", 0.5017, 0.8363, 0.0138], ["N", 0.5002, 0.3331, 0.0131], ["N", 0.6629, 0.6654, 0.014], ["N", 0.8314, 0.0009, 0.0149], ["N", 0.6674, 0.1687, 0.0142], ["N", 0.8327, 0.4988, 0.0131], ["N", 0.9993, 0.8325, 0.0146], ["N", 0.0033, 0.3376, 0.0147], ["Ga", 0.1676, 0.6677, 0.0554], ["Ga", 0.3332, 0.9999, 0.0549], ["Ga", 0.1682, 0.1678, 0.0567], ["Ga", 0.3339, 0.5017, 0.0551], ["Ga", 0.4998, 0.8339, 0.0555], ["Ga", 0.5001, 0.3332, 0.0552], ["Ga", 0.6638, 0.6664, 0.0567], ["Ga", 0.8323, 1.0, 0.0566], ["Ga", 0.6661, 0.1665, 0.0558], ["Ga", 0.833, 0.4972, 0.0564], ["Ga", 0.0025, 0.8345, 0.0571], ["Ga", 0.0007, 0.3338, 0.0563], ["N", 0.0, 0.5, 0.0698], ["N", 0.1667, 0.8333, 0.0698], ["N", 0.0, 0.0, 0.0698], ["N", 0.1667, 0.3333, 0.0698], ["N", 0.3333, 0.6667, 0.0698], ["N", 0.3333, 0.1667, 0.0698], ["N", 0.5, 0.5, 0.0698], ["N", 0.6667, 0.8333, 0.0698], ["N", 0.5, 0.0, 0.0698], ["N", 0.6667, 0.3333, 0.0698], ["N", 0.8333, 0.6667, 0.0698], ["N", 0.8333, 0.1667, 0.0698], ["Ga", 0.0, 0.5, 0.112], ["Ga", 0.1667, 0.8333, 0.112], ["Ga", 0.0, 0.0, 0.112], ["Ga", 0.1667, 0.3333, 0.112], ["Ga", 0.3333, 0.6667, 0.112], ["Ga", 0.3333, 0.1667, 0.112], ["Ga", 0.5, 0.5, 0.112], ["Ga", 0.6667, 0.8333, 0.112], ["Ga", 0.5, 0.0, 0.112], ["Ga", 0.6667, 0.3333, 0.112], ["Ga", 0.8333, 0.6667, 0.112], ["Ga", 0.8333, 0.1667, 0.112], ["N", 0.1667, 0.6667, 0.1258], ["N", 0.3333, 1.0, 0.1258], ["N", 0.1667, 0.1667, 0.1258], ["N", 0.3333, 0.5, 0.1258], ["N", 0.5, 0.8333, 0.1258], ["N", 0.5, 0.3333, 0.1258], ["N", 0.6667, 0.6667, 0.1258], ["N", 0.8333, 1.0, 0.1258], ["N", 0.6667, 0.1667, 0.1258], ["N", 0.8333, 0.5, 0.1258], ["N", 0.0, 0.8333, 0.1258], ["N", 1.0, 0.3333, 0.1258], ["Ga", 0.1667, 0.6667, 0.168], ["Ga", 0.3333, 1.0, 0.168], ["Ga", 0.1667, 0.1667, 0.168], ["Ga", 0.3333, 0.5, 0.168], ["Ga", 0.5, 0.8333, 0.168], ["Ga", 0.5, 0.3333, 0.168], ["Ga", 0.6667, 0.6667, 0.168], ["Ga", 0.8333, 1.0, 0.168], ["Ga", 0.6667, 0.1667, 0.168], ["Ga", 0.8333, 0.5, 0.168], ["Ga", 0.0, 0.8333, 0.168], ["Ga", 1.0, 0.3333, 0.168], ["N", 0.0, 0.5, 0.1818], ["N", 0.1667, 0.8333, 0.1818], ["N", 0.0, 0.0, 0.1818], ["N", 0.1667, 0.3333, 0.1818], ["N", 0.3333, 0.6667, 0.1818], ["N", 0.3333, 0.1667, 0.1818], ["N", 0.5, 0.5, 0.1818], ["N", 0.6667, 0.8333, 0.1818], ["N", 0.5, 0.0, 0.1818], ["N", 0.6667, 0.3333, 0.1818], ["N", 0.8333, 0.6667, 0.1818], ["N", 0.8333, 0.1667, 0.1818], ["Ga", 0.0, 0.5, 0.224], ["Ga", 0.1667, 0.8333, 0.224], ["Ga", 0.0, 0.0, 0.224], ["Ga", 0.1667, 0.3333, 0.224], ["Ga", 0.3333, 0.6667, 0.224], ["Ga", 0.3333, 0.1667, 0.224], ["Ga", 0.5, 0.5, 0.224], ["Ga", 0.6667, 0.8333, 0.224], ["Ga", 0.5, 0.0, 0.224], ["Ga", 0.6667, 0.3333, 0.224], ["Ga", 0.8333, 0.6667, 0.224], ["Ga", 0.8333, 0.1667, 0.224], ["N", 0.1667, 0.6667, 0.2378], ["N", 0.3333, 1.0, 0.2378], ["N", 0.1667, 0.1667, 0.2378], ["N", 0.3333, 0.5, 0.2378], ["N", 0.5, 0.8333, 0.2378], ["N", 0.5, 0.3333, 0.2378], ["N", 0.6667, 0.6667, 0.2378], ["N", 0.8333, 1.0, 0.2378], ["N", 0.6667, 0.1667, 0.2378], ["N", 0.8333, 0.5, 0.2378], ["N", 0.0, 0.8333, 0.2378], ["N", 1.0, 0.3333, 0.2378], ["H", 0.3333, 1.0, 0.2598], ["H", 0.1667, 0.1667, 0.2598], ["H", 0.3333, 0.5, 0.2598], ["H", 0.5, 0.8333, 0.2598], ["H", 0.6667, 0.6667, 0.2598], ["H", 0.6667, 0.1667, 0.2598], ["H", 0.8333, 0.5, 0.2598], ["H", 0.0, 0.8333, 0.2598], ["H", 1.0, 0.3333, 0.2598], ["O", 0.3946, 0.0973, 0.7704], ["Ho", 0.7623, 0.3047, 0.7294], ["Ho", 0.1413, 0.7699, 0.8548], ["Ho", 0.862, 0.8603, 0.825], ["Ho", 0.1782, 0.1323, 0.6735], ["O", 0.4807, 0.9955, 0.6466], ["O", 0.9529, 0.5592, 0.8813], ["O", 0.3975, 0.1199, 0.9077], ["Ho", 0.4983, 0.1278, 0.8681], ["O", 0.4752, 0.4953, 0.7841], ["O", 0.18, 0.2928, 0.6434], ["Al", 0.0323, 0.1509, 0.7818], ["O", 0.0107, 0.0061, 0.9648], ["O", 0.0034, 0.3419, 0.912], ["Ho", 0.962, 0.6879, 0.7794], ["Al", 0.4199, 0.0743, 0.6721], ["Al", 0.3822, 0.4708, 0.8764], ["O", 0.5577, 0.1481, 0.6968], ["O", 0.6105, 0.6598, 0.6904], ["Ho", 0.8165, 0.2982, 0.8141], ["O", 0.6083, 0.798, 0.7507], ["O", 0.7923, 0.0485, 0.9088], ["O", 0.6641, 0.3249, 0.9586], ["O", 0.7461, 0.6683, 0.8534], ["O", 0.8328, 0.7001, 0.9161], ["Al", 0.0713, 0.4506, 0.7801], ["O", 0.1827, 0.5053, 0.6922], ["O", 0.3481, 0.7114, 0.9589], ["O", 0.05, 0.8197, 0.8177], ["O", 0.776, 0.6752, 0.7949], ["O", 0.8473, 0.3036, 0.6892], ["Ho", 0.2386, 0.7021, 0.6768], ["O", 0.3622, 0.3092, 0.7105], ["Al", 0.5619, 0.1313, 0.778], ["O", 0.6451, 0.772, 0.9002], ["O", 0.6594, 0.3174, 0.7752], ["O", 0.0071, 0.9416, 0.704], ["O", 0.6695, 0.0903, 0.756], ["Ho", 0.485, 0.6611, 0.9364], ["O", 0.0611, 0.0721, 0.8116], ["Al", 0.1473, 0.1526, 0.9471], ["O", 0.514, 0.018, 0.9598], ["Ho", 0.677, 0.0593, 0.6745], ["Al", 0.409, 0.6932, 0.8359], ["Al", 0.6006, 0.9266, 0.8156], ["O", 0.2075, 0.348, 0.8639], ["O", 0.5429, 0.9865, 0.8956], ["O", 0.3907, 0.2663, 0.8198], ["O", 0.9142, 0.0547, 0.7537], ["Ho", 0.8535, 0.91, 0.9305], ["O", 0.1408, 0.8204, 0.9575], ["O", 0.8199, 0.9791, 0.8585], ["Ho", 0.201, 0.3988, 0.7282], ["Ho", 0.1352, 0.508, 0.8825], ["O", 0.3082, 0.9761, 0.8454], ["O", 0.6597, 0.8378, 0.6442], ["O", 0.046, 0.6989, 0.6953], ["Al", 0.4431, 0.6336, 0.7719], ["O", 0.4956, 0.5315, 0.6446], ["O", 0.3122, 0.1829, 0.9594], ["O", 0.1017, 0.8435, 0.7504], ["O", 0.6832, 0.2998, 0.8988], ["Al", 0.664, 0.926, 0.8819], ["Ho", 0.5402, 0.4174, 0.6792], ["Al", 0.5061, 0.6894, 0.6599], ["Ho", 0.244, 0.0404, 0.8063], ["O", 0.701, 0.368, 0.8423], ["O", 0.2568, 0.9661, 0.6892], ["O", 0.0068, 0.9861, 0.6448], ["O", 0.3542, 0.6745, 0.6416], ["O", 0.5, 0.495, 0.9586], ["O", 0.9734, 0.5112, 0.7981], ["Ho", 0.5078, 0.3244, 0.9312], ["Ho", 0.6185, 0.4996, 0.8205], ["O", 0.1855, 0.7439, 0.9017], ["O", 0.8572, 0.1947, 0.9626], ["O", 0.4024, 0.5834, 0.735], ["O", 0.0147, 0.2862, 0.7988], ["O", 0.2069, 0.2451, 0.7675], ["Ho", 0.8272, 0.8273, 0.6705], ["Ho", 0.6889, 0.1511, 0.9312], ["O", 0.0091, 0.4929, 0.96], ["O", 0.0358, 0.525, 0.6444], ["O", 0.5482, 0.8512, 0.85], ["O", 0.2518, 0.5244, 0.782], ["Al", 0.5399, 0.7246, 0.7166], ["O", 0.0014, 0.3959, 0.7458], ["Ho", 0.339, 0.9137, 0.9299], ["O", 0.3715, 0.1781, 0.649], ["Al", 0.6979, 0.6491, 0.8894], ["O", 0.5329, 0.4797, 0.8935], ["O", 0.8394, 0.1572, 0.6427], ["O", 0.6717, 0.3739, 0.6471], ["Al", 0.1092, 0.8604, 0.7131], ["O", 0.7534, 0.9586, 0.7985], ["Al", 0.7278, 0.9685, 0.7608], ["Ho", 0.9816, 0.1717, 0.8799], ["O", 0.1458, 0.308, 0.961], ["O", 0.9048, 0.314, 0.8574], ["O", 0.2385, 0.6479, 0.8443], ["Al", 0.0107, 0.3393, 0.9489], ["O", 0.84, 0.6695, 0.6457], ["O", 0.7742, 0.967, 0.7023], ["O", 0.7139, 0.4574, 0.7099], ["O", 0.4398, 0.551, 0.8415], ["Al", 0.8114, 0.3944, 0.8728], ["Ho", 0.9953, 0.6464, 0.9283], ["Ho", 0.2662, 0.3638, 0.8141], ["O", 0.3395, 0.5668, 0.8998], ["Al", 0.9416, 0.0487, 0.7167], ["O", 0.4687, 0.7856, 0.69], ["Ho", 0.8665, 0.5155, 0.6731], ["Ho", 0.4326, 0.3076, 0.7557], ["O", 0.0716, 0.1005, 0.9131], ["Ho", 0.0282, 0.3342, 0.6647], ["O", 0.5961, 0.0842, 0.813], ["O", 0.06, 0.2075, 0.701], ["O", 0.6787, 0.8253, 0.9608], ["O", 0.4682, 0.7618, 0.8003]]}, "structure_after_r2scan": {"lattice_angstrom": [[9.567, 5.524, 0.0], [-9.567, 5.524, 0.0], [0.0, 0.0, 46.378]], "sites_fractional": [["Ga", 0.0043, 0.5009, 0.6051], ["Ga", 0.1658, 0.8339, 0.5972], ["Ga", 0.0017, 0.0005, 0.6066], ["Ga", 0.1734, 0.3275, 0.6059], ["Ga", 0.3367, 0.6652, 0.6032], ["Ga", 0.34, 0.1697, 0.608], ["Ga", 0.4994, 0.5025, 0.6057], ["Ga", 0.6685, 0.8352, 0.6047], ["Ga", 0.4999, 0.9977, 0.6069], ["Ga", 0.6676, 0.3369, 0.6081], ["Ga", 0.8313, 0.6624, 0.6066], ["Ga", 0.8344, 0.1651, 0.6039], ["N", 0.1696, 0.6682, 0.5905], ["N", 0.3356, 0.0018, 0.5922], ["N", 0.1716, 0.1608, 0.5915], ["N", 0.3321, 0.4967, 0.5903], ["N", 0.5027, 0.8363, 0.5907], ["N", 0.5008, 0.335, 0.5924], ["N", 0.6684, 0.6673, 0.5914], ["N", 0.8362, 0.9986, 0.5908], ["N", 0.6647, 0.1675, 0.5925], ["N", 0.8363, 0.4993, 0.5918], ["N", 0.9972, 0.8308, 0.5912], ["N", 0.006, 0.3339, 0.5918], ["Ga", 0.1668, 0.6649, 0.548], ["Ga", 0.3362, 0.0031, 0.5489], ["Ga", 0.1676, 0.1658, 0.5497], ["Ga", 0.3331, 0.4985, 0.5489], ["Ga", 0.5012, 0.8347, 0.5491], ["Ga", 0.5003, 0.3339, 0.5501], ["Ga", 0.6666, 0.6665, 0.5495], ["Ga", 0.8337, 0.9995, 0.5491], ["Ga", 0.6663, 0.1676, 0.5501], ["Ga", 0.833, 0.4995, 0.5498], ["Ga", 0.9969, 0.833, 0.5487], ["Ga", 0.0015, 0.3333, 0.5496], ["N", 0.0, 0.5, 0.5352], ["N", 0.1667, 0.8333, 0.5352], ["N", 0.0, 0.0, 0.5352], ["N", 0.1667, 0.3333, 0.5352], ["N", 0.3333, 0.6667, 0.5352], ["N", 0.3333, 0.1667, 0.5352], ["N", 0.5, 0.5, 0.5352], ["N", 0.6667, 0.8333, 0.5352], ["N", 0.5, 0.0, 0.5352], ["N", 0.6667, 0.3333, 0.5352], ["N", 0.8333, 0.6667, 0.5352], ["N", 0.8333, 0.1667, 0.5352], ["Ga", 0.0, 0.5, 0.493], ["Ga", 0.1667, 0.8333, 0.493], ["Ga", 0.0, 0.0, 0.493], ["Ga", 0.1667, 0.3333, 0.493], ["Ga", 0.3333, 0.6667, 0.493], ["Ga", 0.3333, 0.1667, 0.493], ["Ga", 0.5, 0.5, 0.493], ["Ga", 0.6667, 0.8333, 0.493], ["Ga", 0.5, 0.0, 0.493], ["Ga", 0.6667, 0.3333, 0.493], ["Ga", 0.8333, 0.6667, 0.493], ["Ga", 0.8333, 0.1667, 0.493], ["N", 0.1667, 0.6667, 0.4792], ["N", 0.3333, 1.0, 0.4792], ["N", 0.1667, 0.1667, 0.4792], ["N", 0.3333, 0.5, 0.4792], ["N", 0.5, 0.8333, 0.4792], ["N", 0.5, 0.3333, 0.4792], ["N", 0.6667, 0.6667, 0.4792], ["N", 0.8333, 1.0, 0.4792], ["N", 0.6667, 0.1667, 0.4792], ["N", 0.8333, 0.5, 0.4792], ["N", 0.0, 0.8333, 0.4792], ["N", 1.0, 0.3333, 0.4792], ["Ga", 0.1667, 0.6667, 0.437], ["Ga", 0.3333, 1.0, 0.437], ["Ga", 0.1667, 0.1667, 0.437], ["Ga", 0.3333, 0.5, 0.437], ["Ga", 0.5, 0.8333, 0.437], ["Ga", 0.5, 0.3333, 0.437], ["Ga", 0.6667, 0.6667, 0.437], ["Ga", 0.8333, 1.0, 0.437], ["Ga", 0.6667, 0.1667, 0.437], ["Ga", 0.8333, 0.5, 0.437], ["Ga", 0.0, 0.8333, 0.437], ["Ga", 1.0, 0.3333, 0.437], ["N", 0.0, 0.5, 0.4232], ["N", 0.1667, 0.8333, 0.4232], ["N", 0.0, 0.0, 0.4232], ["N", 0.1667, 0.3333, 0.4232], ["N", 0.3333, 0.6667, 0.4232], ["N", 0.3333, 0.1667, 0.4232], ["N", 0.5, 0.5, 0.4232], ["N", 0.6667, 0.8333, 0.4232], ["N", 0.5, 0.0, 0.4232], ["N", 0.6667, 0.3333, 0.4232], ["N", 0.8333, 0.6667, 0.4232], ["N", 0.8333, 0.1667, 0.4232], ["Ga", 0.0, 0.5, 0.381], ["Ga", 0.1667, 0.8333, 0.381], ["Ga", 0.0, 0.0, 0.381], ["Ga", 0.1667, 0.3333, 0.381], ["Ga", 0.3333, 0.6667, 0.381], ["Ga", 0.3333, 0.1667, 0.381], ["Ga", 0.5, 0.5, 0.381], ["Ga", 0.6667, 0.8333, 0.381], ["Ga", 0.5, 0.0, 0.381], ["Ga", 0.6667, 0.3333, 0.381], ["Ga", 0.8333, 0.6667, 0.381], ["Ga", 0.8333, 0.1667, 0.381], ["N", 0.1667, 0.6667, 0.3672], ["N", 0.3333, 1.0, 0.3672], ["N", 0.1667, 0.1667, 0.3672], ["N", 0.3333, 0.5, 0.3672], ["N", 0.5, 0.8333, 0.3672], ["N", 0.5, 0.3333, 0.3672], ["N", 0.6667, 0.6667, 0.3672], ["N", 0.8333, 1.0, 0.3672], ["N", 0.6667, 0.1667, 0.3672], ["N", 0.8333, 0.5, 0.3672], ["N", 0.0, 0.8333, 0.3672], ["N", 1.0, 0.3333, 0.3672], ["H", 0.3333, 1.0, 0.3452], ["H", 0.1667, 0.1667, 0.3452], ["H", 0.3333, 0.5, 0.3452], ["H", 0.5, 0.8333, 0.3452], ["H", 0.6667, 0.6667, 0.3452], ["H", 0.6667, 0.1667, 0.3452], ["H", 0.8333, 0.5, 0.3452], ["H", 0.0, 0.8333, 0.3452], ["H", 1.0, 0.3333, 0.3452], ["Ga", 0.0008, 0.502, 0.9996], ["Ga", 0.1603, 0.8311, 0.9967], ["Ga", 0.995, 0.9996, 0.0028], ["Ga", 0.165, 0.3325, 0.0007], ["Ga", 0.3313, 0.6742, 0.9974], ["Ga", 0.3272, 0.1663, 0.9985], ["Ga", 0.4954, 0.4952, 0.998], ["Ga", 0.6638, 0.8342, 0.9992], ["Ga", 0.4985, 0.0004, 0.9985], ["Ga", 0.661, 0.328, 0.9975], ["Ga", 0.8281, 0.6653, 0.0077], ["Ga", 0.8306, 0.1671, 0.0013], ["N", 0.164, 0.669, 0.0131], ["N", 0.3274, 0.9983, 0.0118], ["N", 0.1644, 0.167, 0.0149], ["N", 0.3317, 0.5033, 0.0121], ["N", 0.4989, 0.8352, 0.0136], ["N", 0.4965, 0.3308, 0.0129], ["N", 0.6603, 0.6637, 0.0139], ["N", 0.8282, 0.9993, 0.0147], ["N", 0.6635, 0.1667, 0.0139], ["N", 0.8297, 0.4972, 0.0127], ["N", 0.9974, 0.8316, 0.0143], ["N", 0.9997, 0.3358, 0.0143], ["Ga", 0.1672, 0.6676, 0.0551], ["Ga", 0.3327, 0.9999, 0.0546], ["Ga", 0.1677, 0.1677, 0.0564], ["Ga", 0.3332, 0.5012, 0.0549], ["Ga", 0.4995, 0.8339, 0.0553], ["Ga", 0.4994, 0.3328, 0.0551], ["Ga", 0.6634, 0.6663, 0.0565], ["Ga", 0.8319, 0.9999, 0.0563], ["Ga", 0.6655, 0.1661, 0.0556], ["Ga", 0.8327, 0.497, 0.0561], ["Ga", 0.0023, 0.8346, 0.0568], ["Ga", 0.0004, 0.3336, 0.056], ["N", 0.0, 0.5, 0.0698], ["N", 0.1667, 0.8333, 0.0698], ["N", 0.0, 0.0, 0.0698], ["N", 0.1667, 0.3333, 0.0698], ["N", 0.3333, 0.6667, 0.0698], ["N", 0.3333, 0.1667, 0.0698], ["N", 0.5, 0.5, 0.0698], ["N", 0.6667, 0.8333, 0.0698], ["N", 0.5, 0.0, 0.0698], ["N", 0.6667, 0.3333, 0.0698], ["N", 0.8333, 0.6667, 0.0698], ["N", 0.8333, 0.1667, 0.0698], ["Ga", 0.0, 0.5, 0.112], ["Ga", 0.1667, 0.8333, 0.112], ["Ga", 0.0, 0.0, 0.112], ["Ga", 0.1667, 0.3333, 0.112], ["Ga", 0.3333, 0.6667, 0.112], ["Ga", 0.3333, 0.1667, 0.112], ["Ga", 0.5, 0.5, 0.112], ["Ga", 0.6667, 0.8333, 0.112], ["Ga", 0.5, 0.0, 0.112], ["Ga", 0.6667, 0.3333, 0.112], ["Ga", 0.8333, 0.6667, 0.112], ["Ga", 0.8333, 0.1667, 0.112], ["N", 0.1667, 0.6667, 0.1258], ["N", 0.3333, 1.0, 0.1258], ["N", 0.1667, 0.1667, 0.1258], ["N", 0.3333, 0.5, 0.1258], ["N", 0.5, 0.8333, 0.1258], ["N", 0.5, 0.3333, 0.1258], ["N", 0.6667, 0.6667, 0.1258], ["N", 0.8333, 1.0, 0.1258], ["N", 0.6667, 0.1667, 0.1258], ["N", 0.8333, 0.5, 0.1258], ["N", 0.0, 0.8333, 0.1258], ["N", 1.0, 0.3333, 0.1258], ["Ga", 0.1667, 0.6667, 0.168], ["Ga", 0.3333, 1.0, 0.168], ["Ga", 0.1667, 0.1667, 0.168], ["Ga", 0.3333, 0.5, 0.168], ["Ga", 0.5, 0.8333, 0.168], ["Ga", 0.5, 0.3333, 0.168], ["Ga", 0.6667, 0.6667, 0.168], ["Ga", 0.8333, 1.0, 0.168], ["Ga", 0.6667, 0.1667, 0.168], ["Ga", 0.8333, 0.5, 0.168], ["Ga", 0.0, 0.8333, 0.168], ["Ga", 1.0, 0.3333, 0.168], ["N", 0.0, 0.5, 0.1818], ["N", 0.1667, 0.8333, 0.1818], ["N", 0.0, 0.0, 0.1818], ["N", 0.1667, 0.3333, 0.1818], ["N", 0.3333, 0.6667, 0.1818], ["N", 0.3333, 0.1667, 0.1818], ["N", 0.5, 0.5, 0.1818], ["N", 0.6667, 0.8333, 0.1818], ["N", 0.5, 0.0, 0.1818], ["N", 0.6667, 0.3333, 0.1818], ["N", 0.8333, 0.6667, 0.1818], ["N", 0.8333, 0.1667, 0.1818], ["Ga", 0.0, 0.5, 0.224], ["Ga", 0.1667, 0.8333, 0.224], ["Ga", 0.0, 0.0, 0.224], ["Ga", 0.1667, 0.3333, 0.224], ["Ga", 0.3333, 0.6667, 0.224], ["Ga", 0.3333, 0.1667, 0.224], ["Ga", 0.5, 0.5, 0.224], ["Ga", 0.6667, 0.8333, 0.224], ["Ga", 0.5, 0.0, 0.224], ["Ga", 0.6667, 0.3333, 0.224], ["Ga", 0.8333, 0.6667, 0.224], ["Ga", 0.8333, 0.1667, 0.224], ["N", 0.1667, 0.6667, 0.2378], ["N", 0.3333, 1.0, 0.2378], ["N", 0.1667, 0.1667, 0.2378], ["N", 0.3333, 0.5, 0.2378], ["N", 0.5, 0.8333, 0.2378], ["N", 0.5, 0.3333, 0.2378], ["N", 0.6667, 0.6667, 0.2378], ["N", 0.8333, 1.0, 0.2378], ["N", 0.6667, 0.1667, 0.2378], ["N", 0.8333, 0.5, 0.2378], ["N", 0.0, 0.8333, 0.2378], ["N", 1.0, 0.3333, 0.2378], ["H", 0.3333, 1.0, 0.2598], ["H", 0.1667, 0.1667, 0.2598], ["H", 0.3333, 0.5, 0.2598], ["H", 0.5, 0.8333, 0.2598], ["H", 0.6667, 0.6667, 0.2598], ["H", 0.6667, 0.1667, 0.2598], ["H", 0.8333, 0.5, 0.2598], ["H", 0.0, 0.8333, 0.2598], ["H", 1.0, 0.3333, 0.2598], ["O", 0.378, 0.1028, 0.7718], ["Ho", 0.7391, 0.2913, 0.7288], ["Ho", 0.1219, 0.7567, 0.8544], ["Ho", 0.8455, 0.8523, 0.8247], ["Ho", 0.1774, 0.1319, 0.6751], ["O", 0.4822, 0.9929, 0.6469], ["O", 0.9377, 0.5485, 0.8816], ["O", 0.3843, 0.1098, 0.9085], ["Ho", 0.4791, 0.1176, 0.8684], ["O", 0.4517, 0.479, 0.7872], ["O", 0.1752, 0.2892, 0.6445], ["Al", 0.0139, 0.1439, 0.7821], ["O", 0.9995, 0.0002, 0.964], ["O", 0.9852, 0.3327, 0.9115], ["Ho", 0.9449, 0.6791, 0.7804], ["Al", 0.4148, 0.0667, 0.6724], ["Al", 0.3652, 0.4616, 0.8772], ["O", 0.5537, 0.142, 0.6969], ["O", 0.6085, 0.6499, 0.6905], ["Ho", 0.795, 0.2905, 0.8136], ["O", 0.583, 0.7787, 0.7508], ["O", 0.7778, 0.0419, 0.9086], ["O", 0.6526, 0.3178, 0.9583], ["O", 0.7295, 0.6621, 0.8535], ["O", 0.8228, 0.6969, 0.9157], ["Al", 0.0509, 0.4441, 0.7812], ["O", 0.1675, 0.5036, 0.694], ["O", 0.344, 0.7066, 0.9586], ["O", 0.0331, 0.8131, 0.8179], ["O", 0.7576, 0.6656, 0.7955], ["O", 0.8395, 0.2933, 0.6897], ["Ho", 0.2313, 0.6974, 0.6764], ["O", 0.3555, 0.2832, 0.7075], ["Al", 0.5428, 0.1234, 0.7777], ["O", 0.631, 0.7652, 0.9005], ["O", 0.6533, 0.3074, 0.7753], ["O", 0.0063, 0.9428, 0.7046], ["O", 0.642, 0.0709, 0.7557], ["Ho", 0.4767, 0.6521, 0.9364], ["O", 0.044, 0.0639, 0.8115], ["Al", 0.1354, 0.1468, 0.9462], ["O", 0.5043, 0.0125, 0.9592], ["Ho", 0.681, 0.0642, 0.6743], ["Al", 0.3937, 0.6842, 0.8368], ["Al", 0.5806, 0.9157, 0.8152], ["O", 0.1884, 0.3437, 0.8644], ["O", 0.5286, 0.9792, 0.8955], ["O", 0.3637, 0.2523, 0.825], ["O", 0.8951, 0.0455, 0.754], ["Ho", 0.8418, 0.9061, 0.9295], ["O", 0.135, 0.8139, 0.9571], ["O", 0.806, 0.9681, 0.859], ["Ho", 0.1724, 0.3976, 0.7305], ["Ho", 0.1221, 0.502, 0.8832], ["O", 0.2897, 0.9626, 0.8468], ["O", 0.6564, 0.8322, 0.645], ["O", 0.0371, 0.6949, 0.6934], ["Al", 0.4277, 0.6185, 0.7724], ["O", 0.4901, 0.5254, 0.6445], ["O", 0.3019, 0.181, 0.959], ["O", 0.0834, 0.8228, 0.7498], ["O", 0.6643, 0.2918, 0.8987], ["Al", 0.6493, 0.9183, 0.8818], ["Ho", 0.5349, 0.4076, 0.6781], ["Al", 0.501, 0.6823, 0.6604], ["Ho", 0.2304, 0.0372, 0.8086], ["O", 0.6829, 0.3607, 0.8422], ["O", 0.2523, 0.9542, 0.6892], ["O", 0.0022, 0.9825, 0.6457], ["O", 0.3501, 0.671, 0.6419], ["O", 0.4941, 0.4893, 0.9584], ["O", 0.9568, 0.506, 0.8001], ["Ho", 0.497, 0.3168, 0.9308], ["Ho", 0.6024, 0.4943, 0.8218], ["O", 0.1716, 0.734, 0.9012], ["O", 0.8444, 0.19, 0.9621], ["O", 0.3994, 0.54, 0.736], ["O", 0.9985, 0.2803, 0.7996], ["O", 0.1881, 0.2401, 0.7673], ["Ho", 0.8246, 0.8235, 0.6711], ["Ho", 0.6763, 0.1458, 0.9305], ["O", 0.0005, 0.4897, 0.9594], ["O", 0.0313, 0.518, 0.6446], ["O", 0.5329, 0.8435, 0.8501], ["O", 0.2319, 0.5176, 0.7786], ["Al", 0.5227, 0.6927, 0.7173], ["O", 0.9754, 0.3871, 0.7473], ["Ho", 0.3307, 0.9046, 0.929], ["O", 0.3657, 0.1702, 0.6492], ["Al", 0.6843, 0.6432, 0.8895], ["O", 0.5183, 0.4734, 0.8942], ["O", 0.8399, 0.1592, 0.6425], ["O", 0.6685, 0.3674, 0.6468], ["Al", 0.1006, 0.8517, 0.7128], ["O", 0.7326, 0.9441, 0.7982], ["Al", 0.7057, 0.9535, 0.7604], ["Ho", 0.9633, 0.165, 0.8792], ["O", 0.1337, 0.3026, 0.9604], ["O", 0.878, 0.297, 0.8573], ["O", 0.2218, 0.6374, 0.8445], ["Al", 0.9977, 0.3334, 0.9483], ["O", 0.8342, 0.6639, 0.6461], ["O", 0.7715, 0.9655, 0.7012], ["O", 0.7055, 0.4484, 0.7085], ["O", 0.4231, 0.5416, 0.8425], ["Al", 0.7934, 0.3848, 0.8727], ["Ho", 0.9851, 0.6428, 0.9278], ["Ho", 0.2499, 0.355, 0.8151], ["O", 0.3246, 0.5584, 0.9009], ["Al", 0.9352, 0.046, 0.7172], ["O", 0.449, 0.7553, 0.6918], ["Ho", 0.8613, 0.5096, 0.6731], ["Ho", 0.4042, 0.3036, 0.7535], ["O", 0.0571, 0.0954, 0.9123], ["Ho", 0.024, 0.3306, 0.6657], ["O", 0.5749, 0.0732, 0.813], ["O", 0.0565, 0.2077, 0.7025], ["O", 0.671, 0.8184, 0.9604], ["O", 0.4495, 0.7462, 0.8009]]}, "definitions": "The barrier for holes is the channel's valence edge less the insulator's, and that for electrons is the insulator's conduction edge less the channel's. By our own rule, the glass's valence edge passes over one filled level for every 20 anions, which in oxides usually puts it 0.2 to 0.7 eV under the highest, and with nitrogen can put it further. Its conduction edge passes over up to as many empty levels that are spread over fewer than ten atoms.", "run_times": ["r²SCAN and HSE06 on the channel's crystal in our DFT code (4 atoms): 11 s on 16 vCPUs (Intel Xeon).", "melt, quench and vibrations of the glass with PET-MAD, 6 runs (105 atoms): 2,509 to 5,559 s each on 4 vCPUs (AMD EPYC).", "r²SCAN relaxation of the glass in our DFT code, 6 runs (105 atoms): 148 to 268 s each on 16 vCPUs (AMD EPYC, Intel Xeon).", "levels of the glass in our DFT code, once with HSE06 and twice with dielectric-dependent PBE0, 6 runs (105 atoms): 164 to 646 s each on 16 vCPUs (AMD EPYC, Intel Xeon).", "melt and quench of the insulator on the channel with PET-MAD, 10 runs (287 atoms): 1,121 to 1,244 s each on 16 vCPUs (AMD EPYC).", "r²SCAN relaxation of the stack in our DFT code, 10 runs (377 atoms): 334 to 867 s each on 16 vCPUs (AMD EPYC, Intel Xeon)."]}